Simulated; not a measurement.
{"material": "amorphous Al₇₁Si₂₂Hf₇ oxynitride with 39% N", "family": "amorphous high-κ oxides", "design": {"base": "Al", "second": "Hf", "second_percent": 7, "third": "Si", "third_percent": 22, "fourth": null, "fourth_percent": 0, "nitrogen": 39}, "nominal_atomic_percent": {"Al": 29.87, "Hf": 2.95, "N": 22.59, "O": 35.33, "Si": 9.26}, "method": "One cell of this glass, which learned potentials quenched from the melt and DFT then relaxed. One cell's values scatter about the glass's. Springs kept the hot anions from pairing. So fast a quench leaves more disorder than a real glass has, and the composition may really crystallise or unmix. VASP then calculated the cells in r²SCAN+rVV10 at one k-point, without spin. A cell counts as relaxed if no force is over 0.15 eV/Å. A learned potential proposes how the ions follow a strain or a field, and directions in which it slides are pinned. That can leave one cell's modulus a fifth too high. The moduli are Voigt's averages, an upper bound. Neighbours are counted within 1.32 times the cation's usual distance to its three nearest anions, and their means are over the cations. The mean bond length averages each kind of bond's median. The formation energy is from the elements' crystals and molecules, whose runs had their own cutoff and k-meshes, with no correction. The electrons' responses are plain r²SCAN's. The spectrum is of independent electrons on a finer mesh, with the empty bands raised by HSE06's shift. Tauc's line is fitted where α is 30,000 to 200,000 per cm, and no gap is given where it ends well below the cells' lowest transitions. The index is at 633 nm, from ε∞ in a finite field, with that spectrum's dispersion.", "check_against_measurements": {"summary": "Against measurements on dense films and bulk glasses of oxides and oxynitrides, this method's mean error, and its root-mean-square error in a change, were: density 1% low and 5% (45 cases); Young's modulus 18% low and 21% (29 cases); index 1% high and 3% (34 cases); dielectric constant κ 3% low and 37% (76 cases); Tauc gap 13% low and 23% (31 cases, and 1 with no value). Over amorphous materials of all sorts, they were 1% high and 2% for 50 bond lengths, and 1% high and 13% for 53 coordination numbers. No formation energy or thermal conductivity was compared.", "properties": {"density": {"bar": "met", "least_change_taken_as_resolved": "12%"}, "Young's modulus": {"bar": "missed, with an error in a change of 21% (23% among films), against a bar of 11% and 64% for predicting no change", "least_change_taken_as_resolved": "26%"}, "refractive index": {"bar": "missed, with an error in a change of 4.1% among films, against a bar of 3.5% and 19% for predicting no change", "least_change_taken_as_resolved": "7%"}, "dielectric constant κ": {"bar": "missed, with an error in a change of 37% (45% among films), against a bar of 15% and 90% for predicting no change", "least_change_taken_as_resolved": "57%"}, "Tauc gap": {"bar": "missed, with an error in a change of 23%, against a bar of 9% and 39% for predicting no change", "least_change_taken_as_resolved": "26%"}, "mean bond length": {"bar": "missed, with an error in a change of 2.7% among films, against a bar of 2% and 22% for predicting no change", "least_change_taken_as_resolved": "4%"}, "mean coordination number": {"bar": "missed, with an error in a change of 13% (15% among films), against a bar of 10% and 69% for predicting no change", "least_change_taken_as_resolved": "17%"}}}, "atoms_in_the_cell": {"Al": 29, "Hf": 3, "N": 23, "O": 35, "Si": 10}, "density_g_per_cm3": 3.605, "youngs_modulus_gpa": 154.896, "mean_coordination": 4.262, "mean_bond_length_angstrom": 1.827, "formation_energy_ev_per_atom": -2.376, "static_dielectric_constant": 9.983, "refractive_index": 1.864, "tauc_gap_ev": 4.635, "bulk_modulus_gpa": 105.063, "shear_modulus_gpa": 61.747, "electronic_dielectric_constant": 3.384, "hse06_gap_between_levels_at_gamma_ev": 4.067, "failures": [], "structure_from_the_learned_potential": {"cubic_cell_side_angstrom": 10.468, "positions_angstrom": {"Al": [[0.55, 10.153, 10.429], [1.403, 5.791, 8.216], [6.227, 0.317, 9.155], [4.864, 8.95, 6.752], [9.212, 0.287, 5.181], [3.817, 2.162, 8.578], [6.36, 8.917, 1.384], [7.627, 2.912, 3.743], [5.041, 2.795, 0.431], [1.855, 3.494, 3.309], [5.458, 4.984, 4.447], [10.05, 4.738, 5.157], [10.188, 9.299, 7.715], [3.173, 5.867, 2.121], [5.02, 7.501, 3.587], [0.368, 6.463, 3.051], [10.277, 3.418, 9.576], [4.552, 2.134, 3.543], [2.149, 3.941, 0.161], [3.267, 1.605, 5.957], [6.038, 6.212, 7.402], [5.819, 5.959, 0.204], [8.164, 0.909, 0.955], [9.441, 9.036, 2.339], [1.467, 7.663, 0.363], [3.791, 7.389, 9.614], [3.471, 6.576, 5.518], [1.083, 0.464, 4.108], [8.292, 3.866, 6.656]], "Hf": [[7.986, 7.19, 4.977], [3.809, 10.41, 0.973], [6.235, 1.566, 6.005]], "N": [[9.735, 6.466, 5.968], [5.848, 3.217, 4.268], [3.922, 5.958, 3.758], [4.461, 1.724, 1.773], [7.949, 0.667, 9.632], [1.101, 9.514, 8.858], [10.214, 1.952, 8.449], [9.107, 7.289, 2.992], [4.185, 8.351, 5.088], [7.815, 2.438, 1.893], [8.324, 4.313, 4.848], [4.89, 9.101, 2.604], [7.589, 2.405, 7.353], [6.886, 7.188, 1.014], [1.972, 6.351, 6.558], [0.366, 1.22, 5.611], [6.236, 10.21, 7.315], [3.815, 8.495, 8.182], [6.512, 7.718, 6.503], [0.611, 3.186, 0.723], [4.661, 0.691, 4.751], [6.582, 6.436, 3.66], [8.68, 8.214, 7.962]], "O": [[2.186, 2.419, 7.235], [3.636, 3.388, 9.91], [2.744, 4.176, 1.897], [0.661, 4.773, 3.759], [7.771, 5.467, 7.523], [4.954, 5.562, 6.135], [1.798, 0.615, 0.876], [2.96, 8.593, 0.4], [4.19, 6.307, 0.762], [1.328, 4.252, 9.058], [3.33, 0.534, 9.26], [1.204, 7.412, 4.222], [0.972, 1.942, 3.005], [0.518, 8.845, 6.248], [2.534, 10.15, 3.509], [5.579, 9.766, 0.032], [10.272, 3.753, 6.615], [6.206, 4.226, 0.547], [8.922, 0.074, 7.16], [10.055, 10.093, 3.624], [7.885, 9.777, 1.782], [5.335, 6.323, 9.012], [2.995, 2.726, 4.424], [8.167, 9.201, 5.339], [4.598, 2.289, 6.978], [7.886, 1.369, 4.677], [5.444, 1.859, 9.465], [0.115, 8.701, 0.932], [2.162, 6.613, 9.57], [10.186, 6.119, 8.631], [8.621, 3.843, 9.986], [3.011, 10.444, 6.741], [8.31, 5.028, 1.887], [1.517, 6.509, 1.719], [9.939, 0.733, 0.996]], "Si": [[0.574, 2.233, 6.959], [9.055, 6.602, 7.64], [0.708, 1.736, 1.417], [4.034, 9.745, 4.05], [7.54, 9.08, 6.975], [2.721, 9.803, 8.235], [0.814, 7.342, 5.785], [7.717, 6.48, 2.29], [7.845, 3.8, 0.918], [8.612, 1.395, 8.265]]}}, "structure_relaxed_by_dft": {"cubic_cell_side_angstrom": 10.455, "positions_angstrom": {"Al": [[0.547, 10.142, 10.422], [1.413, 5.772, 8.206], [6.202, 0.305, 9.144], [4.847, 8.944, 6.744], [9.199, 0.273, 5.167], [3.81, 2.17, 8.566], [6.349, 8.908, 1.377], [7.625, 2.92, 3.736], [5.039, 2.794, 0.426], [1.857, 3.49, 3.312], [5.444, 4.968, 4.44], [10.041, 4.733, 5.154], [10.179, 9.302, 7.691], [3.165, 5.855, 2.116], [5.007, 7.481, 3.576], [0.364, 6.456, 3.046], [10.264, 3.422, 9.552], [4.547, 2.124, 3.537], [2.146, 3.937, 0.156], [3.267, 1.597, 5.953], [6.021, 6.217, 7.396], [5.817, 5.954, 0.206], [8.142, 0.901, 0.955], [9.421, 9.026, 2.338], [1.45, 7.641, 0.36], [3.793, 7.383, 9.62], [3.47, 6.556, 5.506], [1.088, 0.469, 4.087], [8.279, 3.872, 6.651]], "Hf": [[7.958, 7.143, 5.002], [3.787, 10.387, 1.002], [6.229, 1.582, 5.994]], "N": [[9.745, 6.449, 5.967], [5.845, 3.204, 4.262], [3.916, 5.938, 3.755], [4.46, 1.717, 1.769], [7.936, 0.641, 9.616], [1.094, 9.511, 8.844], [10.196, 1.943, 8.44], [9.091, 7.281, 3.007], [4.176, 8.327, 5.08], [7.809, 2.439, 1.89], [8.309, 4.327, 4.845], [4.892, 9.086, 2.604], [7.578, 2.409, 7.345], [6.887, 7.186, 1.014], [1.975, 6.33, 6.546], [0.372, 1.204, 5.608], [6.222, 10.204, 7.3], [3.818, 8.491, 8.19], [6.494, 7.722, 6.496], [0.598, 3.201, 0.719], [4.653, 0.687, 4.754], [6.569, 6.419, 3.651], [8.678, 8.207, 7.94]], "O": [[2.188, 2.403, 7.233], [3.639, 3.401, 9.893], [2.742, 4.161, 1.894], [0.662, 4.765, 3.758], [7.763, 5.484, 7.485], [4.958, 5.547, 6.128], [1.787, 0.627, 0.878], [2.934, 8.586, 0.413], [4.191, 6.316, 0.772], [1.336, 4.23, 9.028], [3.321, 0.545, 9.257], [1.213, 7.399, 4.21], [0.964, 1.948, 2.999], [0.527, 8.832, 6.235], [2.546, 10.145, 3.472], [5.554, 9.751, 0.034], [10.258, 3.739, 6.604], [6.199, 4.224, 0.553], [8.896, 0.075, 7.135], [10.05, 10.077, 3.616], [7.865, 9.767, 1.797], [5.328, 6.319, 9.007], [2.986, 2.71, 4.427], [8.16, 9.17, 5.318], [4.595, 2.296, 6.968], [7.88, 1.37, 4.666], [5.441, 1.859, 9.448], [0.103, 8.685, 0.929], [2.169, 6.598, 9.56], [10.181, 6.105, 8.632], [8.608, 3.845, 9.957], [3.019, 10.425, 6.734], [8.319, 5.03, 1.873], [1.505, 6.488, 1.712], [9.916, 0.735, 0.994]], "Si": [[0.573, 2.224, 6.952], [9.06, 6.599, 7.636], [0.691, 1.75, 1.41], [4.039, 9.724, 4.051], [7.531, 9.078, 6.959], [2.719, 9.793, 8.236], [0.827, 7.328, 5.775], [7.712, 6.475, 2.288], [7.841, 3.799, 0.912], [8.591, 1.392, 8.259]]}}, "run_times": ["melt and quench on the learned potential PET-MAD-S 1.6 (with VASP's single points, to correct its pressure), 6 runs (100 to 102 atoms): 3,329 to 5,841 s each on 4 vCPUs (AMD EPYC, Intel Xeon).", "r²SCAN+rVV10 relaxation in VASP, 6 runs (100 to 102 atoms): 248 to 385 s each on 16 vCPUs (AMD EPYC).", "r²SCAN response to a field in VASP, 4 runs (100 to 102 atoms): 896 to 1,325 s each on 16 vCPUs (AMD EPYC, Intel Xeon).", "r²SCAN+rVV10 force constants in VASP, 4 runs (100 to 102 atoms): 376 to 1,277 s each on 16 vCPUs (AMD EPYC, Intel Xeon).", "r²SCAN+rVV10 elastic constants in VASP, 6 runs (100 to 102 atoms): 632 to 991 s each on 16 vCPUs (AMD EPYC, Intel Xeon).", "HSE06 levels in VASP, 4 runs (100 to 102 atoms): 104 to 133 s each on 16 vCPUs (AMD EPYC).", "r²SCAN optical spectrum in VASP, 4 runs (100 to 102 atoms): 298 to 674 s each on 16 vCPUs (AMD EPYC)."]}